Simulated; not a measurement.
{"formula": "Hf2Pd4Au3", "space_group": "C2/m", "property": "orbital make-up of the electronic states", "method": {"name": "r²SCAN, with Löwdin's projections of the states", "program": "our DFT code", "known_error": "In our tests on 61 crystals, our DFT code and VASP agreed within 0.05 eV on a centre and 1 point on a share nine times in ten, but another choice of orbitals often changes a share by 10 to 60% of itself, and typically moves a centre by 0.1 eV, or by 0.3 for an early metal's d and 0.7 for a metal's p."}, "notes": ["Our DFT code projects the states on free atoms' orbitals, made orthogonal by Löwdin's method, and our own script averages over energy, so counts and shares are approximate.", "A shell's centre is the mean energy of the middle 80% of its filled states, over all its element's atoms, and its marks are the means around their 10% and 90% points. Its count includes its share of the bonds, so a formally empty shell has one too.", "Energies are from the Fermi level, and states are counted down to −12 eV, or −17 for Hf 5d. A shell may have gaps between its marks, so its centre is a mean and needn't be a level. Weight in a distant band can pull a mark far out, and the centre too.", "Densities of states are of both spins, and are converged to about 5%, except beside narrow peaks and in dips. Those at the Fermi level are averaged over about 0.1 eV, so beside a steep edge they take in its tail.", "The rest of the states lies in shells that aren't named, such as most elements' outer s, or in no orbital, as between the atoms. Most metals' empty p shells aren't projected on, so their neighbours' counts and shares take in part of that weight.", "These states are calculated without spin–orbit coupling, which would split Au 5d and Hf 5d."], "values": {"filled_shells": {"Hf 5d": {"electrons_per_atom": 2.9, "centre_eV": -3.13, "lower_mark_eV": -6.2, "upper_mark_eV": -0.4}, "Pd 4d": {"electrons_per_atom": 9.3, "centre_eV": -3.09, "lower_mark_eV": -5.3, "upper_mark_eV": -1.6}, "Au 5d": {"electrons_per_atom": 9.6, "centre_eV": -5.01, "lower_mark_eV": -6.3, "upper_mark_eV": -2.6}}, "states_at_the_fermi_level_per_eV_per_atom": 0.4, "mean_states_per_eV_per_atom_in_ranges_from_the_fermi_level": {"−1.5 to 0 eV": 0.52, "−0.3 to 0 eV": 0.44, "0 to 0.3 eV": 0.38, "0 to 1.5 eV": 0.34}, "shares_at_the_fermi_level_percent": {"Hf 5d": 39, "Pd 4d": 18, "Au 5d": 6, "the rest": 37}, "states_at_the_fermi_level_per_eV_per_atom_of_its_element": {"Hf 5d": 0.71, "Pd 4d": 0.16, "Au 5d": 0.073}}, "structure": {"cell": {"a": 9.009, "b": 4.031, "c": 8.632, "beta": 107.39}, "sites": [["Hf", "4i", 0.3304, 0, 0.7776], ["Pd", "4i", 0.0017, 0, 0.3255], ["Pd", "4i", 0.3333, 0, 0.1076], ["Au", "2a", 0, 0, 0], ["Au", "4i", 0.3349, 0, 0.4423]], "relaxed_in": "r²SCAN", "starting_structure": "a calculated one from the Alexandria database"}, "ground_state": {"method": "r²SCAN", "program": "our DFT code", "energy_above_hull_meV_per_atom": 9, "magnetic_order": "none"}, "notes_on_the_results": {"notes": ["Within 1.5 eV of the Fermi level the density of states, per eV and atom and averaged over about 0.1 eV, is highest (0.96) at the lower end of that range. Within 1.5 eV of the Fermi level it is lowest (0.23) at +0.65 eV."]}, "run_times": {"this_property": ["Our DFT code, r²SCAN single point with density of states (9 atoms, 500 k-points, 2,592-point k-mesh for the density of states): 57 s on 16 vCPUs (AMD EPYC)."]}}